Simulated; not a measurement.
{"formula": "YScW2N6", "space_group": "C2/c", "property": "band gap", "method": {"name": "HSE06, without phonons or spin–orbit coupling, but for the values that name the coupling", "program": "dft", "known_error": "In our tests on 150 semiconductors to which it gave 1 to 4 eV, HSE06 missed the measured gap by 0.3 eV on average, and was up to about 1 eV too narrow in ionic ones."}, "notes": ["HSE06's band edges were sought on its k-mesh, at points where the ground state's bands lie at or near their edges, and where its own levels pointed to a narrower gap. So a place that symmetry doesn't fix is usually taken from those bands, and is only rough.", "The change that spin–orbit coupling makes to the gap is from HSE06 made self-consistent with it.", "Coordinates of k are in the reciprocal axes of the conventional cell."], "values": {"band_gap_eV": 2.96, "gap_type": "indirect", "valence_top_at": "near k = (0, 0.33, 0)", "conduction_bottom_at": "near k = (0, 0.67, 0)", "least_direct_gap_eV": 3.04, "least_direct_gap_at": "near k = (0, 0.55, 0)", "band_gap_with_spin_orbit_eV": 2.95, "least_direct_gap_with_spin_orbit_eV": 3.03}, "structure": {"cell": {"a": 11.277, "b": 9.448, "c": 6.204, "beta": 114.81}, "sites": [["Y", "4e", 0, 0.0959, 0.25], ["Sc", "4e", 0, 0.7289, 0.25], ["W", "8f", 0.2064, 0.4146, 0.187], ["N", "8f", 0.1131, 0.1084, 0.6708], ["N", "8f", 0.1223, 0.2504, 0.1483], ["N", "8f", 0.145, 0.462, 0.8657]], "relaxed_in": "r²SCAN", "starting_structure": "a calculated one from the Alexandria database"}, "ground_state": {"method": "r²SCAN", "program": "dft", "energy_above_hull_meV_per_atom": 35, "band_gap_eV": 2.28, "band_gap_with_spin_orbit_eV": 2.26, "magnetic_order": "none"}, "notes_on_the_results": {"notes": ["At their nearest, the two edges' k-points lie 0.22 Å⁻¹ apart."]}, "run_times": {"this_property": ["HSE06 single point with band energies, 2 runs (20 atoms): 23 s (18 k-points, bands at 2 k-points) and 38 s (36 k-points, bands at 6 k-points) on 16 vCPUs (AMD EPYC).", "HSE06+SOC single point with band energies (20 atoms, 18 k-points, bands at 2 k-points): 2.1 min on 32 vCPUs (AMD EPYC).", "Together these used 83 vCPU-minutes."]}}